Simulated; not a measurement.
{"reaction": "[Ru(H₂O)₆]³⁺ + NO₃⁻ ⇌ [Ru(NO₃)(H₂O)₅]²⁺ + H₂O", "what": "Binding of NO₃⁻, to give Ru(III) with 1 × nitrate, at a net charge of +2", "ligand": {"name": "nitrate", "as_a_neutral_molecule": "HNO₃", "SMILES_without_its_movable_protons,_and_with_its_donors_numbered": "[O-:1][N+]([O-:2])=[O:3]"}, "about": "An equilibrium in water at 25 °C and infinite dilution, of the sort that decides what wet etches, cleans and polishes dissolve and keep in solution. A complex here has one central atom, and is given in its lowest form found, with whatever number of bound waters that has. Ions and ligands are crossed to fill series, so many of these species would really precipitate, polymerise or react further, or form too slowly to be seen, and none of that is considered.", "series": ["Binding of NO₃⁻, to give M(III) with 1 × nitrate, at a net charge of +2", "Binding of L, with a charge of −1, to give Ru(III) with 1 × L, at a net charge of +2", "Binding of NO₃⁻, to give Ru(III) with n × nitrate, at a net charge of +3 − n"], "method": {"solvent": "There are two models of the water, both inside a continuum. The fuller one gives each solute 12 explicit outer waters, beyond any that are bound to its centre. The other has no outer waters. The continuum has no hydrogen bonds, and hydrates small or highly charged ions too weakly, so without outer waters a reaction that neutralises charge is often too favourable by many powers of ten.", "structures": "The learned potential OrbMol-v2, with a cheap continuum and corrections from DFT, searched the number of bound waters, the donors, the protons' places, the shape and the conformation. The lowest forms were then relaxed in B3LYP-D4 by PySCF, in C-PCM water with SMD's radii, with def2-SVP on H to F, def2-TZVP on heavier atoms (less the main groups' f functions), and diffuse functions on N, chalcogens and halogens. They were ranked by their free energy in ωB97M-V, the main method, less 8 kJ/mol for each bound water, which is our estimate of its gain from outer waters. The lowest was given outer waters, as were any close second and any likely form with one or two more bound waters, which may last only among outer ones. The lowest of those was then taken, by that method and the potential's vibrations, or by DFT's own where those were in doubt. It's used in every method. The model with no outer waters uses the form from which that cluster was begun, which needn't be its own lowest. Except under its clusters, a species is described below as it is with no outer waters.", "outer_waters": "The learned potential searched about 250 arrangements of the outer waters on that form, and B3LYP-D4 relaxed the whole of the likeliest cluster in which the solute keeps its protons and ligands. Its vibrations are from one-sided differences of DFT's forces, less the potential's estimate of their anharmonic error. A solute X has the chemical potential of X(H₂O)₁₂, less that of (H₂O)₁₂ at a twelfth of the liquid's concentration. One minimum so stands for the liquid's many arrangements. Bound waters may come off as it relaxes, which leaves more than 12 outer ones, and those further ones are subtracted at water's own chemical potential. The solute's conformation isn't searched again among the waters, so it may keep an inner hydrogen bond that they would really open. A free ligand, or an ion with only water's ligands, usually has the mean of two or three independent searches. Any CCSD(T) value with outer waters is ωB97M-V's, plus what CCSD(T) changes in the reaction without them, in which each proton is for this counted as H₃O⁺ less H₂O. There is none if a species has another form among the waters.", "free_energies": "All methods share the terms for nuclear motion: a rigid rotor with B3LYP-D4's unscaled harmonic vibrations, from differences of its forces, with Grimme's free-rotor entropy for modes under about 100 cm⁻¹. Small imaginary wavenumbers, which waters' nearly free turns often give, count as real. The terms include the spin's multiplicity and the symmetry number, which for a complex and its clusters is that of its donors on the nearest ideal polyhedron, halved if it's chiral and its ligand isn't. A linear complex has the whole molecule's, if that is larger. Other forms, conformers and orbital degeneracy aren't counted. Solutes are at 1 mol/L, and water is the pure liquid.", "energies": "Final energies are single points by PySCF, in the def2-TZVPD basis with density fitting, in SMD's continuum of water at 25 °C, with SMD18's radii for Br and I and at least 2 Å for each metal. Elements past Kr have def2's scalar-relativistic core potentials, and there is no other relativity, no spin–orbit coupling and no counterpoise correction. The second continuum is C-PCM, with 1.2 times the van der Waals radii (1.32 Å for H, and at least 2.4 Å for metals) and no surface tensions. The values in a vacuum are on the same structures. There most ions with two or more negative charges don't bind their last electrons, which only the basis holds in. ωB97M-V was repeated in def2-QZVPPD, as a check of the basis. Psi4 repeated ωB97M-V as a second code, with PCMSolver's IEF-PCM on the same spheres, in the median of five tilings. It began from PySCF's orbitals in a small basis, and took from PySCF SMD's surface tensions and any core potentials' integrals. Open shells are unrestricted. Several fillings of the centre's open shell were tried where its levels lie close.", "water": "With outer waters, a water molecule's chemical potential is the step from (H₂O)₁₂ to (H₂O)₁₃, by the means of about 16 searches of each. Without them, it's that of one molecule in the continuum, at 55.34 mol/L.", "properties": "Charges, spins and Wiberg's bond orders are of ωB97M-V's orbitals in SMD, in intrinsic atomic orbitals that are built on the free atoms' Hartree–Fock orbitals. The frontier levels are that calculation's too, where the lowest empty one is often a diffuse state, and the dipole is about the centre of mass.", "tests": "Of 464 species that were searched again with twice the starts, 13 came out over 14 kJ/mol lower with outer waters, which is 2.5 powers of ten in a constant, and 13 as much higher. The largest fall was 25 kJ/mol. Of 925 searches of outer waters on ions that had several, 1 ended over 25 kJ/mol above their middle one, or the lower of two. Such a stray is left out, but wouldn't be noticed in a complex with a ligand, which nearly always has only one. In 189 reactions with no outer waters, ωB97M-V/def2-QZVPPD was 2.9 kJ/mol from the main method on average (4.2% of their free energies' mean size). In 189 reactions with no outer waters, ωB97M-V by Psi4 was 0.9 kJ/mol from the main method on average (1.3% of their free energies' mean size).", "runs": "The runs below include those on rival forms, whose warnings needn't apply to the forms that are used."}, "doubts": ["Some of these results are doubtful; see the notes after them."], "results": [{"model": "with 12 outer waters", "equation": "[Ru(H₂O)₆]³⁺ + NO₃⁻ ⇌ [Ru(NO₃)(H₂O)₅]²⁺ + H₂O", "known_error": "Against 553 binding constants that were measured, or follow from measured constants, ωB97M-V's values with 12 outer waters were 2.5 powers of ten off on average (50% of their mean size), with a mean error of +1.8. The other methods' average misses were: PBE0-D3(BJ) 3.3, r²SCAN-D4 2.9, CCSD(T) 2.5 (on 131). Between like-charged cases that differ only in the ion or the ligand, the 2741 changes were off by 67% of their measured mean size, and 92% of the 1754 of a power of ten or more had the right sign. Within one oxidation state, the 2708 changes were off by 67% of their measured mean size, and 92% of the 1736 of a power of ten or more had the right sign. The check of ωB97M-V, whose marks were 2 powers of ten, 50% and 85%, was missed. For the 270 with a ligand that we class, like this one, as binding by one donor, the mean error was +0.3, with a standard deviation of 1.9. For the 51 with this case's charges, the mean error was +0.3, with a standard deviation of 2.1. For the 27 with this ligand, the mean error was +0.6, with a standard deviation of 1.5. Too few have this ion to give an error for those.", "scatter": "Independent searches of one solute's outer waters scatter by about 6 kJ/mol, which here is a standard deviation of about 1.3 in the value.", "log₁₀ K of binding": {"ωB97M-V": 1.5, "PBE0-D3(BJ)": 2.3, "r²SCAN-D4": 3.1}, "agreement": "The 3 methods agree in sign, and span 1.6, or 107% of ωB97M-V's value. They share the structures and the model of the water, whose errors aren't in that spread."}, {"model": "with no outer waters", "equation": "[Ru(H₂O)₆]³⁺ + NO₃⁻ ⇌ [Ru(NO₃)(H₂O)₅]²⁺ + H₂O", "known_error": "Against 553 binding constants that were measured, or follow from measured constants, ωB97M-V's values with no outer waters were 9.3 powers of ten off on average (185% of their mean size), with a mean error of +9.3. The other methods' average misses were: PBE0-D3(BJ) 10.0, r²SCAN-D4 10.1, LC-ωPBE-D3(BJ) 10.4, CCSD(T) 9.1 (on 188). Between like-charged cases that differ only in the ion or the ligand, the 2741 changes were off by 121% of their measured mean size, and 93% of the 1754 of a power of ten or more had the right sign. Within one oxidation state, the 2708 changes were off by 120% of their measured mean size, and 93% of the 1736 of a power of ten or more had the right sign. The check of ωB97M-V, whose marks were 2 powers of ten, 50% and 85%, was missed. For the 270 with a ligand that we class, like this one, as binding by one donor, the mean error was +6.9, with a standard deviation of 5.1. For the 51 with this case's charges, the mean error was +10.5, with a standard deviation of 5.4. For the 27 with this ligand, the mean error was +2.0, with a standard deviation of 1.7. Too few have this ion to give an error for those.", "log₁₀ K of binding": {"ωB97M-V": 6.3, "PBE0-D3(BJ)": 6.7, "r²SCAN-D4": 8.7, "LC-ωPBE-D3(BJ)": 5.5}, "agreement": "The 4 methods agree in sign, and span 3.2, or 51% of ωB97M-V's value. They share the structures and the model of the water, whose errors aren't in that spread.", "in_another_continuum": {"ωB97M-V in C-PCM": 12.5}, "repeats": {"ωB97M-V": 6.31, "ωB97M-V/def2-QZVPPD": 6.27, "ωB97M-V by Psi4": 6.29}}], "free_energy's_parts_kJ_per_mol": {"ωB97M-V energy in a vacuum": -1212.8, "ωB97M-V SMD solvation": 1172.9, "B3LYP-D4 nuclear motion, with spin and symmetry": 3.8, "total with no outer waters": -36.0, "ωB97M-V change to the model with outer waters": 27.5, "total with 12 outer waters": -8.6}, "species": [{"species": "[Ru(H₂O)₆]³⁺", "spin": "doublet", "spins_tried": ["doublet"], "ωB97M-V_⟨S²⟩": 0.752, "coordination_number": 6, "shape": "octahedral", "bonds_to_the_centre": [{"donor": "H₂O", "B3LYP-D4_lengths_Å": [2.025, 2.026, 2.033, 2.034, 2.084, 2.084], "ωB97M-V_bond_orders": [0.41, 0.41, 0.41, 0.41, 0.35, 0.35]}], "ωB97M-V_charges_e": {"Ru": 1.47, "H₂O, on average": 0.26}, "ωB97M-V_spin_on_the_centre": 0.92, "most_positive_proton": {"on": "O", "ωB97M-V_charge_e": 0.459, "B3LYP-D4_bond_length_Å": 0.975}, "ωB97M-V_levels_eV": {"highest filled": -10.667, "lowest empty": -1.834}, "ωB97M-V_dipole_D": 0.03, "ωB97M-V_SMD_solvation_energy_kJ_per_mol": -1990.6, "B3LYP-D4_zero_point_energy_kJ_per_mol": 409.2, "symmetry_number": 24, "searched": {"relaxations by the learned potential": 396, "constitutions ranked by DFT": 6, "forms that DFT began to relax": 10}, "its_clusters_with_outer_waters": [{"hydrogen_bonds_given_to_the_outer_waters": 12, "hydrogen_bonds_taken_from_them": 2, "ωB97M-V_charge_on_them_e": 0.99, "B3LYP-D4_bonds_to_the_centre_Å": {"H₂O": [2.018, 2.02, 2.039, 2.05, 2.105, 2.11]}, "ωB97M-V_chemical_potential_less_that_with_no_outer_waters_kJ_per_mol": -108.7}, {"hydrogen_bonds_given_to_the_outer_waters": 12, "hydrogen_bonds_taken_from_them": 2, "ωB97M-V_charge_on_them_e": 0.98, "B3LYP-D4_bonds_to_the_centre_Å": {"H₂O": [2.026, 2.027, 2.041, 2.057, 2.096, 2.103]}, "ωB97M-V_chemical_potential_less_that_with_no_outer_waters_kJ_per_mol": -104.3}, {"hydrogen_bonds_given_to_the_outer_waters": 12, "hydrogen_bonds_taken_from_them": 2, "ωB97M-V_charge_on_them_e": 1.02, "B3LYP-D4_bonds_to_the_centre_Å": {"H₂O": [2.021, 2.027, 2.031, 2.058, 2.094, 2.121]}, "ωB97M-V_chemical_potential_less_that_with_no_outer_waters_kJ_per_mol": -104.6}]}, {"species": "NO₃⁻", "spin": "singlet", "ωB97M-V_most_negative_donor's_charge_e": -0.6, "ωB97M-V_levels_eV": {"highest filled": -9.76, "lowest empty": 1.329}, "ωB97M-V_dipole_D": 0.0, "ωB97M-V_SMD_solvation_energy_kJ_per_mol": -255.6, "B3LYP-D4_zero_point_energy_kJ_per_mol": 36.6, "symmetry_number": 6, "searched": {"relaxations by the learned potential": 132, "constitutions ranked by DFT": 1, "forms that DFT began to relax": 1}, "its_clusters_with_outer_waters": [{"hydrogen_bonds_given_to_the_outer_waters": 0, "hydrogen_bonds_taken_from_them": 5, "ωB97M-V_charge_on_them_e": -0.22, "ωB97M-V_chemical_potential_less_that_with_no_outer_waters_kJ_per_mol": 8.0}, {"hydrogen_bonds_given_to_the_outer_waters": 0, "hydrogen_bonds_taken_from_them": 5, "ωB97M-V_charge_on_them_e": -0.22, "ωB97M-V_chemical_potential_less_that_with_no_outer_waters_kJ_per_mol": 6.3}, {"hydrogen_bonds_given_to_the_outer_waters": 0, "hydrogen_bonds_taken_from_them": 6, "ωB97M-V_charge_on_them_e": -0.24, "ωB97M-V_chemical_potential_less_that_with_no_outer_waters_kJ_per_mol": 8.5}]}, {"species": "[Ru(NO₃)(H₂O)₅]²⁺", "spin": "doublet", "spins_tried": ["doublet"], "ωB97M-V_⟨S²⟩": 0.752, "coordination_number": 6, "shape": "octahedral", "opposite_each_other": ["H₂O and H₂O", "H₂O and H₂O", "H₂O and O of NO₃"], "bonds_to_the_centre": [{"donor": "O of NO₃", "B3LYP-D4_lengths_Å": [2.0], "ωB97M-V_bond_orders": [0.49]}, {"donor": "H₂O", "B3LYP-D4_lengths_Å": [2.03, 2.032, 2.044, 2.086, 2.095], "ωB97M-V_bond_orders": [0.41, 0.4, 0.38, 0.35, 0.33]}], "ωB97M-V_charges_e": {"Ru": 1.43, "NO₃": -0.61, "H₂O, on average": 0.24}, "ωB97M-V_spin_on_the_centre": 0.91, "most_positive_proton": {"on": "O", "ωB97M-V_charge_e": 0.458, "B3LYP-D4_bond_length_Å": 0.975}, "ωB97M-V_levels_eV": {"highest filled": -10.538, "lowest empty": -1.786}, "ωB97M-V_dipole_D": 20.45, "ωB97M-V_SMD_solvation_energy_kJ_per_mol": -1042.4, "B3LYP-D4_zero_point_energy_kJ_per_mol": 382.1, "symmetry_number": 4, "searched": {"relaxations by the learned potential": 704, "constitutions ranked by DFT": 25, "forms that DFT began to relax": 11}, "B3LYP-D4_harmonic_wavenumbers_cm⁻¹": "19 35 53 140 149 156 166 176 191 198 208 212 230 230 264 278 315 331 398 426 431 439 450 494 510 526 615 727 753 785 790 799 806 832 850 874 986 1309 1552 1589 1591 1596 1598 1619 3557 3690 3692 3697 3705 3746 3772 3772 3772 3775", "B3LYP-D4_atoms_Å": "Ru 0.000 0.000 0.000; O 1.886 0.629 0.213; N 2.920 0.295 -0.540; O 3.981 0.813 -0.243; O 2.770 -0.488 -1.475; O 0.239 -1.151 1.657; O -1.977 -0.516 -0.072; O -0.189 1.156 -1.658; O -0.452 1.604 1.271; O 0.348 -1.627 -1.259; H -0.157 -0.825 2.487; H 0.042 -2.103 1.586; H -2.637 0.146 0.202; H -2.303 -0.939 -0.887; H -0.445 0.718 -2.490; H -0.702 1.981 -1.582; H 0.188 2.338 1.224; H -1.324 2.005 1.109; H 0.265 -2.494 -0.824; H 1.277 -1.556 -1.567", "its_clusters_with_outer_waters": [{"hydrogen_bonds_given_to_the_outer_waters": 9, "hydrogen_bonds_taken_from_them": 3, "ωB97M-V_charge_on_them_e": 0.72, "B3LYP-D4_bonds_to_the_centre_Å": {"O of NO₃": [2.05], "H₂O": [2.008, 2.019, 2.048, 2.09, 2.107]}, "ωB97M-V_chemical_potential_less_that_with_no_outer_waters_kJ_per_mol": -79.8}], "the_first_cluster's_B3LYP-D4_atoms_Å": "Ru 0.000 0.000 0.000; O 1.549 1.337 0.110; N 2.737 1.220 -0.392; O 3.509 2.161 -0.207; O 3.060 0.210 -1.023; O 0.734 -0.952 1.658; O -1.660 -1.147 0.090; O -0.604 0.909 -1.685; O -1.023 1.382 1.188; O 0.952 -1.471 -1.170; H 0.357 -0.623 2.530; H 0.660 -1.932 1.591; H -2.507 -0.616 0.114; H -1.750 -2.028 -0.378; H -1.238 0.400 -2.291; H -0.895 1.869 -1.641; H -0.758 2.350 1.074; H -1.998 1.310 0.988; H 1.015 -2.311 -0.634; H 1.866 -1.140 -1.301; O -3.955 2.345 -1.712; H -3.082 2.800 -1.719; H -3.998 1.876 -2.560; O 0.609 -3.466 0.551; H -0.240 -3.745 0.139; H 1.139 -4.269 0.669; O -0.555 -2.576 -3.259; H -0.105 -3.002 -4.005; H 0.146 -2.172 -2.702; O -2.206 -0.406 -3.255; H -1.697 -1.243 -3.384; H -3.005 -0.667 -2.770; O -0.360 0.301 3.674; H -0.781 0.854 2.981; H -1.093 -0.145 4.128; O -3.473 0.704 0.394; H -4.258 0.631 0.988; H -3.735 1.256 -0.387; O 2.235 4.485 0.934; H 2.695 3.687 0.604; H 2.575 4.615 1.833; O -5.650 0.494 2.047; H -5.873 -0.425 2.267; H -5.517 0.923 2.907; O -0.428 3.908 0.864; H 0.535 4.137 0.924; H -0.910 4.499 1.492; O -1.687 -3.547 -0.985; H -1.377 -3.407 -1.911; H -2.509 -4.059 -1.036; O -1.400 3.413 -1.576; H -1.043 4.000 -2.259; H -1.044 3.736 -0.705; O -1.796 5.530 2.598; H -2.726 5.634 2.340; H -1.833 5.157 3.493"}], "notes_on_the_results": {"doubts": ["[Ru(H₂O)₆]³⁺: Psi4's energy in water changes by 0.04 eV on another tiling of its cavity."]}, "run_times": ["a search by a learned potential (OrbMol-v2, with a cheap continuum), with single points by B3LYP-D4 in C-PCM water in PySCF, 6 runs (3 to 23 atoms): 18 to 374 s each on 8 vCPUs (AMD EPYC).", "relaxation of the likeliest forms by B3LYP-D4 in C-PCM water, in PySCF, 4 runs (19 to 20 atoms): 747 to 1,208 s each on 8 vCPUs (AMD EPYC).", "a search by a learned potential (OrbMol-v2, with a cheap continuum), with single points and forces by B3LYP-D4 in C-PCM water in PySCF, 3 runs (19 to 23 atoms): 160 to 643 s each on 8 vCPUs (AMD EPYC, Intel Xeon).", "relaxation of the likeliest forms by B3LYP-D4 in C-PCM water, in PySCF, 2 runs (3 to 4 atoms): 17 to 21 s each on 4 vCPUs (AMD EPYC).", "vibrations by B3LYP-D4 in C-PCM water, in PySCF, 2 runs (3 to 4 atoms): 5 to 14 s each on 4 vCPUs (AMD EPYC, Intel Xeon).", "def2-TZVPD single points in PySCF, in four functionals in SMD water, and in ωB97M-V also in C-PCM and a vacuum, 8 runs (3 to 20 atoms): 11 to 847 s each on 4 vCPUs (AMD EPYC, Intel Xeon).", "vibrations by B3LYP-D4 in C-PCM water, in PySCF, 2 runs (19 to 20 atoms): 388 to 601 s each on 16 vCPUs (AMD EPYC).", "a search of outer waters by a learned potential (OrbMol-v2, with a cheap continuum), 7 runs (40 to 56 atoms): 620 to 1,204 s each on 32 vCPUs (AMD EPYC, Intel Xeon).", "relaxation with outer waters by B3LYP-D4 in C-PCM water, in PySCF, 6 runs (40 to 55 atoms): 320 to 1,447 s each on 16 vCPUs (AMD EPYC, Intel Xeon).", "vibrations with outer waters by B3LYP-D4 in C-PCM water, in PySCF, 16 runs (40 to 56 atoms): 1,091 to 2,761 s each on 32 vCPUs (AMD EPYC, Intel Xeon).", "def2-TZVPD single points in PySCF, in three functionals in SMD water, 3 runs (55 atoms): 1,145 to 2,246 s each on 16 vCPUs (AMD EPYC).", "def2-TZVPD single points in PySCF, in three functionals in SMD water, 3 runs (40 atoms): 1,095 to 1,129 s each on 8 vCPUs (Intel Xeon).", "relaxation with outer waters by B3LYP-D4 in C-PCM water, in PySCF (56 atoms): 1,634 s on 32 vCPUs (AMD EPYC).", "def2-TZVPD single points in PySCF, in three functionals in SMD water (56 atoms): 1,245 s on 32 vCPUs (Intel Xeon).", "ωB97M-V/def2-QZVPPD single point in SMD water, in PySCF, 2 runs (19 to 20 atoms): 239 to 345 s each on 8 vCPUs (AMD EPYC, Intel Xeon).", "ωB97M-V/def2-QZVPPD single point in SMD water, in PySCF, 2 runs (3 to 4 atoms): 8 to 12 s each on 4 vCPUs (AMD EPYC)."]}